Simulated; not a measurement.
{"series": "Permittivity and gap: perovskite SrTiO₃ with n times 1 La for Sr and 1 Ga for Ti, with its cations in a quasi-random order, stress-free", "what_changes": "the share", "about": "These values are gathered from the members' own records, and the series may have further members that aren't given here. A pair of members is compared in the methods that have both. The methods disagree on it if two put it in opposite orders, each by more than any stated margin, and it's otherwise too close to tell if one is within that margin. Signs are counted likewise. A percentage is null where the mean size is within the margin. Agreement between methods doesn't show that they're right.", "quantities": [{"quantity": "1000 over the mean static permittivity"}, {"quantity": "the permittivity between fields of ±1 MV/cm along the most polarisable axis", "methods_and_checks": [{"for": ["n = 0"], "about": "DFT in VASP at 0 K, in small ordered cells, from structures that the learned potential PET-MAD proposed. Each functional has its own relaxations. Of the checks against measurements that bear on such cells, r²SCAN+rVV10 passed none and missed 1, as the members' records say."}, {"for": ["n = 1 in 8 formula units, Sr₇LaTi₇GaO₂₄", "n = 2 in 8 formula units, Sr₆La₂Ti₆Ga₂O₂₄", "n = 4 in 8 formula units, Sr₄La₄Ti₄Ga₄O₂₄"], "about": "DFT in VASP at 0 K, in small ordered cells, from structures that the learned potential PET-MAD proposed. Each functional has its own relaxations. Of the checks against measurements that bear on such cells, r²SCAN+rVV10 passed none and missed 1, as the members' records say. A doped cell is one arrangement in one shape of cell, either of which can decide the sign of a change."}], "members": [{"member": "n = 0", "note": "The field switches it in r²SCAN+rVV10 and PBEsol. Its own record lists a doubt.", "PBEsol": 267.0, "LDA": 195.0}, {"member": "n = 1 in 8 formula units, Sr₇LaTi₇GaO₂₄", "note": "The field switches it in r²SCAN+rVV10 and PBEsol. Its own record lists a doubt.", "PBEsol": 209.0, "LDA": 144.0}, {"member": "n = 2 in 8 formula units, Sr₆La₂Ti₆Ga₂O₂₄", "note": "As the cell repeats, its added La and Ga atoms form endless rows of sites under 4 Å apart. The field switches it in PBEsol. Its own record lists a doubt.", "PBEsol": 160.0, "LDA": 124.0}, {"member": "n = 4 in 8 formula units, Sr₄La₄Ti₄Ga₄O₂₄", "note": "As the cell repeats, its added La and Ga atoms form an endless network of sites under 4 Å apart. Its own record lists a doubt.", "PBEsol": 63.5, "LDA": 51.5}], "agreement": {"margin": 5.8, "all methods": {"on_each_member's_sign": {"agree": 4, "disagree": 0}, "on_each_pair's_order": {"agree": 6, "disagree": 0}}}}, {"quantity": "the gap, in eV", "methods_and_checks": [{"for": ["n = 0"], "about": "DFT in VASP at 0 K, in small ordered cells, from structures that the learned potential PET-MAD proposed. Each functional has its own relaxations, but for the hybrids and any G₀W₀, which are on the r²SCAN+rVV10 structures. Of the checks against measurements that bear on such cells, HSE06 passed 1 and missed none, as the members' records say."}, {"for": ["n = 1 in 8 formula units, Sr₇LaTi₇GaO₂₄", "n = 2 in 8 formula units, Sr₆La₂Ti₆Ga₂O₂₄", "n = 4 in 8 formula units, Sr₄La₄Ti₄Ga₄O₂₄"], "about": "DFT in VASP at 0 K, in small ordered cells, from structures that the learned potential PET-MAD proposed. Each functional has its own relaxations, but for the hybrids and any G₀W₀, which are on the r²SCAN+rVV10 structures. Of the checks against measurements that bear on such cells, HSE06 passed 1 and missed none, as the members' records say. A doped cell is one arrangement in one shape of cell, either of which can decide the sign of a change."}], "members": [{"member": "n = 0", "note": "Its own record lists a doubt.", "PBEsol": 2.12, "LDA": 1.98, "HSE06": 3.49, "dielectric-dependent hybrid": 3.42}, {"member": "n = 1 in 8 formula units, Sr₇LaTi₇GaO₂₄", "note": "Its own record lists a doubt.", "PBEsol": 2.06, "LDA": 2.03, "HSE06": 3.54, "dielectric-dependent hybrid": 3.53}, {"member": "n = 2 in 8 formula units, Sr₆La₂Ti₆Ga₂O₂₄", "note": "As the cell repeats, its added La and Ga atoms form endless rows of sites under 4 Å apart. Its own record lists a doubt.", "PBEsol": 2.07, "LDA": 2.03, "HSE06": 3.56, "dielectric-dependent hybrid": 3.58}, {"member": "n = 4 in 8 formula units, Sr₄La₄Ti₄Ga₄O₂₄", "note": "As the cell repeats, its added La and Ga atoms form an endless network of sites under 4 Å apart. Its own record lists a doubt.", "PBEsol": 2.55, "LDA": 2.53, "HSE06": 4.1, "dielectric-dependent hybrid": 4.22}], "agreement": {"margin": 0.02, "all methods": {"on_each_member's_sign": {"agree": 4, "disagree": 0}, "on_each_pair's_order": {"agree": 3, "disagree": 2, "too_close_to_tell": 1}}}}]}